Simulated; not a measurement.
{"formula": "Hf2Pd", "space_group": "Fd-3m", "property": "plasma frequency and Fermi velocity", "method": {"name": "r²SCAN", "program": "The DFT code and BoltzTraP2 26.3.1", "known_error": "In our tests on 28 metals, its plasma frequencies missed the measured ones by 13% in the median and were mostly too high, most of all in the magnets Fe and FeSn, at 1.7 and 2.6 times the measured."}, "notes": ["BoltzTraP2 interpolated the bands from 120 irreducible k-points. The sums over the Fermi surface are at 300 K, without spin–orbit coupling. The plasma frequency is Drude's, unscreened. All electrons are taken to have one mean free path λ, which isn't calculated. Correlations that make electrons heavier are left out.", "The remaining notes are on the crystal's structure and ground state.", "A real form can lie above another if it is made at high pressure or temperature. DFT can also misrank two forms, as r²SCAN puts rutile above anatase, and hcp Co above bcc."], "structure": {"origin_choice": 2, "cell": {"a": 12.411}, "sites": [["Hf", "16c", 0, 0, 0], ["Hf", "48f", 0.439, 0.125, 0.125], ["Pd", "32e", 0.2196, 0.2196, 0.2196]], "relaxed_in": "r²SCAN", "starting_structure": "a calculated one from the Materials Project"}, "values": {"plasma_frequency_eV": 1.83, "rms_fermi_velocity_1e5_m_per_s": 1.49, "resistivity_times_mean_free_path_1e-16_ohm_m2": 24.3}, "ground_state": {"method": "r²SCAN", "program": "dft", "energy_above_hull_meV_per_atom": 68, "magnetic_order": "none"}, "notes_on_the_results": {"notes": ["On their own k-mesh, these sums have 1.15 states per eV and atom at the Fermi level.", "The remaining notes are on the crystal's structure and ground state.", "The crystal lies 68 meV per atom above another structure of this formula, a measured one (COD 1522586) in space group I4/mmm."]}, "run_times": {"this_property": ["r²SCAN single point with band energies, 7 runs (24 atoms, 5×5×5 k-mesh): from 13 s (bands at 16 k-points) to 92 s (bands at 320 k-points) on 16 vCPUs, summing to 6.0 min.", "BoltzTraP2, band interpolation and Boltzmann transport, 4 runs (24 atoms, 15 bands): from 3 s (16 irreducible k-points) to 6 s (56 irreducible k-points) on 4 vCPUs (Intel Xeon), summing to 18 s.", "Together these used 98 vCPU-minutes."]}}